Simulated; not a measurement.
{"title": "P (adatom) + Si (top layer) → P (top layer) + Si (adatom), on Si(001)-2×1, strained by +3.0% in its plane, with its path", "sort": "an adatom's exchange into the top layer", "process": "epitaxy on Si from the vapour, or its doping, pretreatment or contamination", "equation": "P (adatom) + Si (top layer) → P (top layer) + Si (adatom)", "surface": "Si(001)-2×1, strained by +3.0% in its plane: rows of dimers, eight to a cell. It is clean. Before the step it holds one adatom, in the lowest place that was found outside the top layer. The displaced atom ends wherever the lowest path that was found leaves it, which needn't be its own lowest place.", "series": [{"series": "an adatom's exchange into the top layer, as the strain changes (dopant: P; crystal: Si; face: (001)-2×1; cover: none)", "what_changes": "the strain", "here": "strained by +3.0% in its plane"}, {"series": "an adatom's exchange into the top layer, as the dopant changes (crystal: Si; face: (001)-2×1; cover: none; strain: strained by +3.0% in its plane)", "what_changes": "the dopant", "here": "P"}], "method": {"slab": "The slab has 7 atomic layers, and was built, before its strain, at the bulk's r²SCAN+rVV10 lattice constants. Its lowest two layers are held, as is the underside's ending of H. The top's reconstruction and cover were chosen, and weren't tested against others. For this record DFT relaxed all but the 64 held atoms of the slab's 145 (Si₁₁₂PH₃₂), in a periodic cell of 15.84 by 15.84 Å at 90° (2.51 nm²) that is 22.5 Å high.", "dft": "Plane-wave PAW DFT in our DFT code, with a cutoff of 510 eV (around which the plane waves fade out), the single k-point (0.25, 0.25), Gaussian smearing of 0.02 eV and a dipole correction. Structures were converged on r²SCAN+rVV10's own forces, to 0.03 eV/Å unless a doubt says otherwise, by our optimiser, in which a learned potential only chooses the next point. Each energy is then a single point with a search for lower electronic states, magnetic ones included. The values in HSE06-D3(BJ), rev-vdW-DF2 and RPBE are such single points on r²SCAN+rVV10's structures, and not those methods' own minima or saddles. RPBE has no dispersion term, so can put a state that dispersion binds, as it does a large adsorbed molecule, far too high.", "search": "Paths were searched with the potential PET-MAD (PET-MAD-S 1.6, learned from r²SCAN without spin), with D3(BJ) added. It relaxed 32 chains of images to 8 given ends, and found 29 paths, repeats included. 4 of the lowest paths were then tried in DFT. The record gives one that runs downhill from the gas if there is one, and otherwise the lowest, preferring those without side reactions. Each saddle has a negative curvature in DFT, and was followed down on both sides. A lower path, or another reaction altogether, may exist.", "zero_point_terms": "They are harmonic, from the vibrations of 6 atoms at and around the reacting bonds, with all the others held. Each is for r²SCAN+rVV10's own states, and needn't suit a method whose value is between others. "}, "known_errors": ["This sort of step hasn't been checked against measurements. Where 17 of our saddles' energies from the gas were set against experiments, mostly for small molecules on silicon and metals, r²SCAN+rVV10 was off by 0.38 eV on average (70% of their mean size), and too low in 16. On the same structures the error was 0.30 eV (55%) in rev-vdW-DF2, 0.28 eV (51%) in RPBE.", "In 94 random steps of this kind, a second search with two to four times the tries found a path more than 0.1 eV lower, or one with no barrier, in 6, where barriers averaged 1.0 eV. Six slower ones hadn't ended, and neither search can find a mechanism that wasn't among its routes.", "On our structures, mostly of non-metals, VASP's single points repeated 133 of r²SCAN+rVV10's barriers to 0.008 eV on average (1% of their mean size), and 159 reaction energies to 0.012 eV (1%). A finer k-mesh moved such values by under 0.01 eV on average (under 1%), and by 0.17 eV at most.", "Energies are electronic ones, extrapolated to no smearing, with no zero-point, thermal or entropy terms and no spin–orbit coupling. They hold for this slab and coverage, and the slab's size wasn't varied for this case."], "doubts": ["Some of these results are doubtful; see the notes after them."], "reacting_bonds": {"site_and_mechanism": "the P adatom takes a top Si atom's place, and pushes it out onto the surface"}, "outcome": "6 saddles were found on the path.", "values": [{"quantity": "barrier", "definition": "The energy of saddle 4 less that of the surface before the step. It's the path's largest rise from a minimum to a later saddle.", "eV": {"r²SCAN+rVV10": 1.1, "HSE06-D3(BJ)": 1.05, "rev-vdW-DF2": 0.97, "RPBE": 1.05}, "agreement": "The slab's 3 methods with dispersion span 0.13 eV, or 12% of r²SCAN+rVV10's value.", "zero_point_term_to_add_eV": {"r²SCAN+rVV10": -0.03}}, {"quantity": "reverse barrier", "definition": "The energy of saddle 4 less that of the path's end. It's the largest such rise on the way back from the path's end.", "eV": {"r²SCAN+rVV10": 1.4, "HSE06-D3(BJ)": 1.33, "rev-vdW-DF2": 1.19, "RPBE": 1.23}, "agreement": "The slab's 3 methods with dispersion span 0.21 eV, or 15% of r²SCAN+rVV10's value.", "zero_point_term_to_add_eV": {"r²SCAN+rVV10": -0.03}}, {"quantity": "reaction energy", "definition": "The energy of the path's end less that of the surface before the step. It's negative where the step releases energy. The product is the minimum in which this path ends, and may not be the lowest.", "eV": {"r²SCAN+rVV10": -0.31, "HSE06-D3(BJ)": -0.28, "rev-vdW-DF2": -0.22, "RPBE": -0.18}, "agreement": "The slab's 3 methods with dispersion agree on the sign, and span 0.09 eV, or 29% of r²SCAN+rVV10's value. RPBE, without dispersion, has the same sign as r²SCAN+rVV10.", "zero_point_term_to_add_eV": {"r²SCAN+rVV10": 0.0}}], "rate_constants": {"about": "log₁₀ of rates in s⁻¹ over one saddle at one site, by harmonic transition-state theory. Each takes its method's energies, and r²SCAN+rVV10's quantum vibrations of the atoms that the zero-point terms cover, with those under 50 cm⁻¹ raised to that. The spread is that of the methods with dispersion. It isn't the whole error, since tunnelling, other paths, anharmonic motion and the other atoms' entropy are left out. None is given where a barrier is too low for the theory, or from a molecule that the method binds by under 3kT. They haven't been checked against measurements, and aren't rates of growth or etching.", "tables": [{"of": "From the surface before the step over saddle 4.", "rates": [{"celsius": 400, "log10_per_second": {"r²SCAN+rVV10": 5.1, "HSE06-D3(BJ)": 5.4, "rev-vdW-DF2": 6.0, "RPBE": 5.4}, "spread_in_decades": 0.9}, {"celsius": 600, "log10_per_second": {"r²SCAN+rVV10": 6.9, "HSE06-D3(BJ)": 7.2, "rev-vdW-DF2": 7.7, "RPBE": 7.2}, "spread_in_decades": 0.8}, {"celsius": 800, "log10_per_second": {"r²SCAN+rVV10": 8.1, "HSE06-D3(BJ)": 8.4, "rev-vdW-DF2": 8.7, "RPBE": 8.4}, "spread_in_decades": 0.6}, {"celsius": 1000, "log10_per_second": {"r²SCAN+rVV10": 8.9, "HSE06-D3(BJ)": 9.1, "rev-vdW-DF2": 9.4, "RPBE": 9.1}, "spread_in_decades": 0.5}]}, {"of": "Backwards from the path's end over saddle 4. ", "rates": [{"celsius": 400, "log10_per_second": {"r²SCAN+rVV10": 3.0, "HSE06-D3(BJ)": 3.5, "rev-vdW-DF2": 4.5, "RPBE": 4.3}, "spread_in_decades": 1.5}, {"celsius": 600, "log10_per_second": {"r²SCAN+rVV10": 5.4, "HSE06-D3(BJ)": 5.8, "rev-vdW-DF2": 6.6, "RPBE": 6.4}, "spread_in_decades": 1.2}, {"celsius": 800, "log10_per_second": {"r²SCAN+rVV10": 6.9, "HSE06-D3(BJ)": 7.2, "rev-vdW-DF2": 7.9, "RPBE": 7.7}, "spread_in_decades": 1.0}, {"celsius": 1000, "log10_per_second": {"r²SCAN+rVV10": 7.9, "HSE06-D3(BJ)": 8.2, "rev-vdW-DF2": 8.7, "RPBE": 8.6}, "spread_in_decades": 0.8}]}]}, "notes": ["HSE06-D3(BJ)'s values are less sure, since the program warned of the surface before the step, saddle 1, saddle 2, saddle 3, saddle 4, saddle 5, saddle 6 and the path's end (dispersion reference change, gap may close).", "rev-vdW-DF2's values are less sure, since the program warned of saddle 3, saddle 4, saddle 5 and the path's end (unconfirmed state).", "In rev-vdW-DF2 the atoms' moments differ much from r²SCAN+rVV10's in saddle 4 and saddle 5.", "RPBE's values are less sure, since the program warned of saddle 5 (changed order)."], "states": {"about": "All of these are r²SCAN+rVV10's, unless a key names another method. An atom's number is its place in the cell, and a bonded neighbour is any atom within about 1.3 times the sum of the covalent radii, which at a saddle can be a mere contact. Energies count from the surface before the step, with any arriving gas far away. An imaginary wavenumber is from DFT's curvature along a direction that the optimiser's model gave, so its size is a lower limit. Bader's charges are left out where their basins were doubtful, and on a slab with covalent bonds between like atoms, where their signs can mislead. Löwdin's are on another scale, and are too positive by the electrons that their orbitals miss, as their mean shows. Atoms' moments are Hirshfeld's. A slab's gap and edges are those of the whole thin slab at its k-points, surface states and underside included, so they aren't the material's own. Those points omit Γ, so they can overstate even the slab's gap, and serve only to compare states. The dipole is the whole cell's, and is positive where its positive end is on top.", "in_order": [{"state": "the surface before the step", "is": "a minimum", "energy_eV": 0.0, "bonded_neighbours_Å": {"Si12": "P145 2.30, Si11 2.36, Si28 2.41, Si24 2.42", "P145": "Si28 2.27, Si12 2.30, Si16 2.30"}, "loewdin_charges_e": {"Si12": 0.18, "P145": -0.09, "mean of all atoms": 0.04}, "moments_muB": {"cell": 1.0, "Si11": 0.52, "Si13": 0.44, "Si8": 0.4, "Si7": -0.37}, "gap_eV": {"r²SCAN+rVV10": 0.4, "HSE06-D3(BJ)": 0.65}, "band_edges_from_the_vacuum_eV": {"r²SCAN+rVV10": {"highest_filled": -5.08, "lowest_empty": -4.67}, "HSE06-D3(BJ)": {"highest_filled": -5.18, "lowest_empty": -4.53}}, "dipole_e_Å": -0.23}, {"state": "the path's start", "is": "a minimum", "energy_eV": 0.0}, {"state": "saddle 1", "is": "a saddle", "energy_eV": 1.0, "imaginary_wavenumber_per_cm": 73, "bonded_neighbours_Å": {"Si12": "P145 2.13, Si11 2.30, Si24 2.38", "P145": "Si12 2.13, Si28 2.26"}, "loewdin_charges_e": {"Si12": 0.28, "P145": -0.15, "mean of all atoms": 0.04}, "moments_muB": {"cell": 1.0, "Si13": -0.43, "Si3": 0.42, "Si14": 0.33, "Si4": -0.17}, "gap_eV": {"r²SCAN+rVV10": 0.39, "HSE06-D3(BJ)": 0.59}, "dipole_e_Å": -0.27, "other_bonds_since_the_reactants": "Si12–Si28 and Si16–P145 parted"}, {"state": "intermediate 1", "is": "a minimum", "energy_eV": 0.74, "other_bonds_since_the_reactants": "Si12–Si23 and Si24–P145 formed, and Si12–Si28 and Si16–P145 parted"}, {"state": "saddle 2", "is": "a saddle", "energy_eV": 0.78, "imaginary_wavenumber_per_cm": 70, "bonded_neighbours_Å": {"Si12": "P145 2.22, Si11 2.32, Si24 2.65, Si8 2.75, Si23 2.91", "P145": "Si12 2.22, Si28 2.33, Si24 2.33"}, "loewdin_charges_e": {"Si12": 0.27, "P145": -0.15, "mean of all atoms": 0.04}, "moments_muB": {"cell": 1.0, "Si13": 0.43, "Si3": 0.36, "Si14": -0.33, "Si8": 0.14}, "gap_eV": {"r²SCAN+rVV10": 0.37, "HSE06-D3(BJ)": 0.64}, "dipole_e_Å": -0.23, "other_bonds_since_the_reactants": "Si8–Si12, Si12–Si23 and Si24–P145 formed, and Si12–Si28 and Si16–P145 parted"}, {"state": "intermediate 2", "is": "a minimum", "energy_eV": 0.76, "other_bonds_since_the_reactants": "Si8–Si12 and Si24–P145 formed, and Si8–Si20, Si12–Si28 and Si16–P145 parted"}, {"state": "saddle 3", "is": "a saddle", "energy_eV": 0.92, "imaginary_wavenumber_per_cm": 107, "bonded_neighbours_Å": {"Si12": "P145 2.25, Si11 2.33, Si24 2.71, Si8 2.80", "P145": "Si12 2.25, Si28 2.32, Si24 2.32"}, "loewdin_charges_e": {"Si12": 0.15, "P145": -0.14, "mean of all atoms": 0.04}, "moments_muB": {"cell": 1.0, "Si13": 0.43, "Si11": 0.33, "Si8": 0.32, "Si14": -0.32}, "gap_eV": {"r²SCAN+rVV10": 0.34, "HSE06-D3(BJ)": 0.54}, "dipole_e_Å": -0.22, "other_bonds_since_the_reactants": "Si8–Si12 and Si24–P145 formed, and Si12–Si28 and Si16–P145 parted"}, {"state": "intermediate 3", "is": "a minimum", "energy_eV": 0.9, "other_bonds_since_the_reactants": "Si24–P145 formed, and Si12–Si28 and Si16–P145 parted"}, {"state": "saddle 4", "is": "a saddle", "energy_eV": 1.1, "imaginary_wavenumber_per_cm": 158, "bonded_neighbours_Å": {"Si12": "Si11 2.29, P145 2.31", "P145": "Si24 2.28, Si28 2.31, Si12 2.31"}, "loewdin_charges_e": {"Si12": 0.07, "P145": -0.11, "mean of all atoms": 0.04}, "moments_muB": {"cell": 1.0, "Si8": 0.48, "Si7": -0.43, "Si13": 0.43, "Si3": 0.38}, "gap_eV": {"r²SCAN+rVV10": 0.18, "HSE06-D3(BJ)": 0.38}, "dipole_e_Å": -0.22, "other_bonds_since_the_reactants": "Si24–P145 formed, and Si12–Si24, Si12–Si28 and Si16–P145 parted"}, {"state": "intermediate 4", "is": "a minimum", "energy_eV": 0.58, "other_bonds_since_the_reactants": "Si11–P145 and Si24–P145 formed, and Si12–Si24, Si12–Si28 and Si16–P145 parted"}, {"state": "saddle 5", "is": "a saddle", "energy_eV": 0.89, "imaginary_wavenumber_per_cm": 89, "bonded_neighbours_Å": {"Si12": "Si11 2.36, P145 2.42", "P145": "Si24 2.31, Si11 2.34, Si28 2.39, Si12 2.42"}, "loewdin_charges_e": {"Si12": 0.1, "P145": -0.07, "mean of all atoms": 0.04}, "moments_muB": {"cell": 1.0, "Si8": 0.53, "Si13": 0.43, "Si16": 0.4, "Si15": -0.38}, "gap_eV": {"r²SCAN+rVV10": 0.3, "HSE06-D3(BJ)": 0.55}, "dipole_e_Å": -0.17, "other_bonds_since_the_reactants": "Si11–P145 and Si24–P145 formed, and Si12–Si24, Si12–Si28 and Si16–P145 parted"}, {"state": "intermediate 5", "is": "a minimum", "energy_eV": 0.2, "other_bonds_since_the_reactants": "Si7–Si12, Si8–Si12, Si11–P145 and Si24–P145 formed, and Si12–Si24, Si12–Si28, Si12–P145 and Si16–P145 parted"}, {"state": "saddle 6", "is": "a saddle", "energy_eV": 0.44, "imaginary_wavenumber_per_cm": 156, "bonded_neighbours_Å": {"Si12": "Si7 2.36, Si11 2.37, Si23 2.65, Si8 2.87", "P145": "Si11 2.29, Si24 2.31, Si28 2.32"}, "loewdin_charges_e": {"Si12": 0.09, "P145": -0.16, "mean of all atoms": 0.04}, "moments_muB": {"cell": 1.0, "Si13": 0.43, "Si14": -0.33, "Si12": 0.26, "Si16": 0.25}, "gap_eV": {"r²SCAN+rVV10": 0.16, "HSE06-D3(BJ)": 0.36}, "dipole_e_Å": -0.26, "other_bonds_since_the_reactants": "Si7–Si12, Si8–Si12, Si11–P145, Si12–Si23 and Si24–P145 formed, and Si12–Si24, Si12–Si28, Si12–P145 and Si16–P145 parted"}, {"state": "the path's end", "is": "a minimum", "energy_eV": -0.31, "bonded_neighbours_Å": {"Si12": "Si11 2.35, Si7 2.38, Si23 2.41", "P145": "Si24 2.31, Si28 2.32, Si11 2.33"}, "loewdin_charges_e": {"Si12": -0.02, "P145": -0.17, "mean of all atoms": 0.04}, "moments_muB": {"cell": 1.0, "Si8": 0.55, "Si13": 0.43, "Si3": 0.39, "Si4": -0.36}, "gap_eV": {"r²SCAN+rVV10": 0.42, "HSE06-D3(BJ)": 0.66}, "dipole_e_Å": -0.2, "other_bonds_since_the_reactants": "Si7–Si12, Si11–P145, Si12–Si23 and Si24–P145 formed, and Si12–Si24, Si12–Si28, Si12–P145 and Si16–P145 parted"}]}, "structures": {"about": "Positions in Å of the reacting groups and the atoms that hold them, with the vacuum along +z. The slab is periodic in its plane, so two bonded atoms may be printed a cell apart. The minima and saddles are r²SCAN+rVV10's.", "the path's start": "Si7 8.89 4.04 14.33; Si8 11.11 4.03 14.87; Si11 8.46 7.95 15.07; Si12 10.78 8.10 14.64; Si16 10.92 11.69 14.64; Si23 8.00 6.09 13.64; Si24 11.73 6.02 13.70; Si28 11.86 9.91 13.31; P145 11.93 9.85 15.58", "saddle 1": "Si7 8.94 4.00 14.33; Si8 11.16 3.88 15.02; Si11 8.24 7.85 15.10; Si12 10.48 7.42 14.84; Si16 11.19 11.91 14.99; Si23 7.97 6.02 13.60; Si24 11.66 5.73 13.64; Si28 11.85 10.05 13.62; P145 12.42 8.31 14.94", "saddle 2": "Si7 8.86 4.03 14.25; Si8 11.04 4.34 15.04; Si11 7.95 7.80 15.14; Si12 10.08 6.91 15.28; Si16 11.16 11.78 14.89; Si23 7.93 6.03 13.53; Si24 11.80 6.00 13.47; Si28 11.78 9.84 13.62; P145 12.03 7.88 14.84", "saddle 3": "Si7 8.81 4.02 14.33; Si8 11.06 4.26 14.91; Si11 8.35 7.82 14.88; Si12 10.34 6.86 15.63; Si16 11.20 11.79 14.93; Si23 7.87 5.98 13.57; Si24 11.80 6.07 13.50; Si28 11.79 9.85 13.62; P145 12.16 7.92 14.85", "saddle 4": "Si7 8.75 4.03 14.66; Si8 11.08 4.07 14.72; Si11 8.60 7.87 14.77; Si12 10.11 6.99 16.24; Si16 11.21 11.81 14.97; Si23 7.98 5.96 13.57; Si24 11.79 6.04 13.55; Si28 11.73 9.89 13.60; P145 11.67 7.93 14.82", "saddle 5": "Si7 8.71 4.17 14.96; Si8 11.05 4.02 14.65; Si11 8.68 7.83 14.64; Si12 9.75 6.81 16.48; Si16 11.03 11.85 14.61; Si23 8.06 5.89 13.45; Si24 11.72 5.94 13.46; Si28 11.69 9.82 13.62; P145 11.02 7.78 14.66", "saddle 6": "Si7 8.80 3.95 14.38; Si8 11.08 4.24 15.04; Si11 9.05 7.72 14.66; Si12 8.80 5.73 15.93; Si16 11.13 11.82 14.75; Si23 8.06 5.92 13.38; Si24 11.74 6.00 13.54; Si28 11.75 9.84 13.56; P145 11.33 7.92 14.77", "the path's end": "Si7 8.80 4.16 14.80; Si8 11.16 4.06 14.68; Si11 8.95 7.72 14.76; Si12 7.67 6.02 15.76; Si16 11.08 11.80 14.60; Si23 7.96 5.95 13.37; Si24 11.77 6.04 13.54; Si28 11.74 9.77 13.57; P145 11.27 7.89 14.84"}, "notes_on_the_results": {"doubts": ["In at least one state a bare dimer is flat, with opposed spins, where the clean face's are buckled. ", "The program warned of the electronic state or energy of the path's start (changed order).", "The program warned of the electronic state or energy of saddle 1 (changed order).", "The program warned of the electronic state or energy of saddle 3 (unconfirmed state).", "The program warned of the electronic state or energy of intermediate 3 (changed order).", "The single point of saddle 5 has a force of 0.13 eV/Å, where the run that made its structure had 0.03.", "The program warned of the electronic state or energy of saddle 5 (changed order).", "The program warned of the electronic state or energy of saddle 6 (changed order).", "The program warned of the electronic state or energy of the path's end (changed order)."]}, "run_times": ["relaxations with the learned potential PET-MAD and D3(BJ), 5 runs (145 atoms): 56 to 217 s each on 8 vCPUs (AMD EPYC).", "r²SCAN+rVV10 relaxation in our DFT code, with the learned potential PET-MAD choosing the steps, 5 runs (145 atoms): 495 to 1,099 s each on 16 vCPUs (AMD EPYC).", "r²SCAN+rVV10 single point in our DFT code, with a search for lower electronic states, 18 runs (145 atoms): 266 to 1,113 s each on 16 vCPUs (AMD EPYC).", "search for the step's paths with the learned potential PET-MAD and D3(BJ) (145 atoms): 7,531 s on 16 vCPUs (AMD EPYC).", "r²SCAN+rVV10 search for saddles and their ends in our DFT code, with the learned potential PET-MAD choosing the steps, 3 runs (145 atoms): 6,967 to 54,118 s each on 16 vCPUs (AMD EPYC, Intel Xeon).", "rev-vdW-DF2 single point in our DFT code, with a search for lower electronic states (145 atoms): 404 s on 16 vCPUs (AMD EPYC).", "RPBE single point in our DFT code, with a search for lower electronic states (145 atoms): 420 s on 16 vCPUs (AMD EPYC).", "HSE06-D3(BJ) single point in our DFT code, with a search for lower electronic states (145 atoms): 23 s on one H200.", "rev-vdW-DF2 single points on 7 structures in our DFT code, with a search for lower electronic states (145 atoms): 3,876 s on 16 vCPUs (AMD EPYC).", "RPBE single points on 7 structures in our DFT code, with a search for lower electronic states (145 atoms): 2,299 s on 16 vCPUs (Intel Xeon).", "HSE06-D3(BJ) single points on 7 structures in our DFT code, with a search for lower electronic states (145 atoms): 192 s on one H200.", "r²SCAN+rVV10 force constants by finite differences in our DFT code, 8 runs (145 atoms): 1,347 to 3,792 s each on 16 vCPUs (AMD EPYC, Intel Xeon)."]}